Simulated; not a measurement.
{"material": "amorphous SiO₂/largely crystalline HfO₂ with an oxide layer of 50% Ca and 50% Ga", "family": "dipole layers between amorphous silica and largely crystalline hafnia", "design": {"dopant": "Ca", "codopant": "Ga", "share": 50}, "added_cations_1e14_per_cm2": {"Ca": 3.63, "Ga": 3.63}, "method": "Learned potentials made this structure. NEP89 quenched the two films, and PET-MAD relaxed them, and then, with every mass set to 25 u, melted the middle of the stack at 5000 K, held it at 3200 K for 4.5 ps, cooled it to 1400 K in 9 ps and then to 100 K, and relaxed it. r²SCAN at 500 eV (PAW, Γ point, dipole correction) then relaxed it for up to 12 steps, towards 0.12 eV/Å. Atoms tagged 0 stayed where the potentials put them, and those tagged 2 moved as one body. The undoped stacks' and crystalline oxides' values were calculated beforehand in the DFT code, with the same PAW files. A threshold shift is the vacuum step of a blank, which is the same stack with a layer of HfO₂, less this stack's.", "check_against_measurements": "This method missed its check: for six elements, differences between mean shifts were 0.32 V off, where 0.25 was allowed and predicting no change gives 0.44. That supports a large change's direction, and not its size. The other quantities are unchecked. No measured shift was compared for Ca. No measured shift was compared for Ga.", "limits": "There is no silicon channel, gate metal or fixed charge, and the layer was put at the interface by hand. The potentials have no explicit long-range electrostatics. PET-MAD's energies favour large dipoles more than r²SCAN's do, so it probably exaggerates differences between layers. The slab's free faces can set its gap. The melt's height is fixed by an assumed volume for each oxide, which the added thickness mostly repeats.", "note": "This is one small glass. Its step scatters from glass to glass by 0.6 to 1.2 V, depending on the layer, so only the mean of many is a prediction. A state's shares are as the DFT code divides it among the atoms, and another division would give other shares.", "zero_of_the_shifts": "The blank only adds HfO₂ to HfO₂, which should shift nothing, yet its vacuum step lies 0.26 ± 0.05 V from that of the stack with no layer, for an unknown cause. So the zero of these shifts is unsure by about that much, and those from the blank were mostly more negative than the measured ones.", "threshold_shift_of_all_cells_V": {"mean": -0.454, "standard_error": 0.081, "cells": 127, "mean_from_the_stack_with_no_layer": -0.193}, "r2SCAN": {"vacuum_step_hafnia_less_silica_eV": -0.288, "slab_gap_eV": 3.875, "highest_filled_state_shares": {"Si": 0.0, "O": 0.96, "Hf": 0.04, "Ca": 0.0, "Ga": 0.0}, "lowest_empty_state_shares": {"Si": 0.07, "O": 0.63, "Hf": 0.06, "Ca": 0.05, "Ga": 0.19}, "threshold_shift_V": -0.952, "largest_force_left_eV_per_angstrom": 0.075, "dopants": {"Ca": {"effective_coordination_number": 4.51, "oxygen_bond_angstrom": 2.318, "share_of_its_oxygens_on_Si": 0.89, "share_of_its_oxygens_on_Hf": 0.21}, "Ga": {"effective_coordination_number": 3.91, "oxygen_bond_angstrom": 1.838, "share_of_its_oxygens_on_Si": 0.33, "share_of_its_oxygens_on_Hf": 0.5}}, "Si_O_Si_bridges": 41, "oxygens_on_one_Si": 14, "O_O_bonds": 0}, "structure_from_the_learned_potentials": {"cell_angstrom": [10.5, 10.5, 29.0], "elements": "Si Si O O O O Si Si O Si Si Si O O Si O O O O O Si Si Si O Si Si O O Si Si O Si O O O O O Si Si O O O O O O O O O O O Si O Si O O O Si O O O Si O O O O O O O O Si Si O O O O O Hf Hf Hf O O O Hf O O O O O Hf O Hf O Hf O O O O Hf O O Hf O Hf Hf Hf O O Hf Hf O Hf O O O O O Hf O O O O O Hf Hf Hf O Hf O Hf O O O O O O Hf O O O O O Hf O Hf Ca Ga O O O Ca Ca Ga O O O O Ca Ga O O Ga O", "tags": "111011101000100000101010100111110001000011100110010010100101111001100101112111111212122221212121122212221112112222121112212121122211112222221121111111111111111111", "positions_angstrom": [[2.37, 1.043, 11.503], [8.014, 1.147, 9.372], [1.878, 5.804, 9.753], [2.651, 1.291, 7.368], [2.118, 1.27, 13.044], [5.923, 8.786, 12.314], [5.728, 9.729, 13.754], [8.625, 1.405, 6.259], [10.061, 5.244, 10.903], [2.862, 2.906, 7.299], [1.826, 6.92, 8.652], [10.411, 3.842, 6.209], [0.237, 8.965, 15.688], [6.499, 3.457, 7.532], [7.624, 4.631, 7.576], [4.256, 3.054, 6.377], [7.015, 5.874, 6.752], [8.949, 10.359, 5.836], [5.963, 6.307, 11.856], [7.37, 8.236, 5.71], [10.057, 1.731, 10.94], [3.783, 0.12, 7.406], [3.435, 3.497, 10.352], [3.461, 9.398, 6.375], [7.003, 7.628, 11.838], [7.291, 8.768, 8.917], [8.755, 1.414, 7.902], [1.592, 6.162, 12.381], [1.18, 5.294, 11.089], [8.755, 4.4, 10.376], [1.157, 3.587, 14.459], [6.029, 4.701, 11.711], [2.096, 7.242, 5.505], [6.136, 8.044, 8.027], [7.091, 1.838, 5.773], [3.618, 1.931, 10.841], [9.135, 4.276, 7.122], [0.604, 6.722, 5.993], [6.324, 7.329, 6.563], [3.176, 3.6, 8.757], [2.808, 10.007, 11.235], [1.089, 1.414, 10.592], [6.986, 2.001, 10.258], [7.843, 4.937, 9.14], [9.776, 2.42, 5.627], [7.398, 7.99, 10.3], [1.604, 8.406, 9.329], [1.421, 3.504, 6.792], [3.222, 7.095, 7.828], [9.501, 2.992, 10.052], [3.409, 7.758, 6.35], [8.639, 8.682, 7.958], [5.251, 1.955, 15.914], [4.869, 7.239, 5.841], [7.015, 9.571, 14.663], [10.0, 7.893, 5.728], [8.78, 8.806, 6.309], [3.91, 7.832, 10.513], [7.026, 10.352, 9.164], [6.78, 2.143, 15.312], [4.975, 4.527, 14.486], [4.826, 4.27, 10.697], [2.098, 3.914, 11.239], [5.224, 0.85, 7.181], [3.758, 9.966, 8.867], [5.701, 3.923, 13.112], [7.615, 4.293, 11.555], [0.204, 5.249, 5.372], [0.657, 6.54, 7.61], [3.007, 8.974, 9.956], [5.748, 2.313, 6.66], [9.171, 0.515, 10.365], [4.679, 9.782, 18.248], [1.031, 2.51, 19.859], [7.985, 2.587, 23.622], [7.1, 4.672, 17.603], [5.604, 8.031, 19.096], [0.192, 4.389, 19.382], [2.098, 7.696, 19.212], [0.793, 5.983, 15.088], [2.323, 7.873, 17.153], [2.735, 6.092, 23.616], [8.956, 7.749, 19.729], [10.427, 2.59, 23.565], [6.366, 9.67, 20.039], [7.987, 6.086, 23.617], [2.728, 9.591, 23.62], [10.381, 7.842, 21.609], [9.132, 7.839, 23.195], [4.423, 3.241, 15.307], [6.545, 9.587, 22.095], [0.1, 0.732, 18.101], [9.132, 0.836, 23.197], [4.6, 0.529, 15.734], [7.658, 4.333, 21.806], [4.394, 8.915, 14.381], [8.842, 6.968, 15.998], [3.879, 0.838, 23.195], [5.131, 0.837, 21.61], [7.66, 0.834, 21.809], [7.732, 2.706, 17.041], [5.132, 7.836, 21.608], [3.879, 7.84, 23.192], [3.881, 4.339, 23.197], [9.276, 1.014, 19.502], [1.781, 9.587, 19.93], [0.534, 4.957, 17.492], [1.295, 6.092, 22.089], [3.954, 9.227, 16.451], [1.348, 5.979, 19.987], [6.545, 6.086, 22.094], [7.659, 7.838, 21.807], [5.131, 4.337, 21.612], [10.382, 0.838, 21.61], [0.015, 7.737, 18.508], [10.428, 6.091, 23.562], [7.018, 6.503, 16.6], [3.784, 1.65, 19.324], [5.641, 2.238, 17.478], [2.409, 7.842, 21.801], [2.41, 0.841, 21.804], [7.752, 0.992, 18.208], [6.544, 2.584, 22.095], [5.612, 0.96, 19.221], [1.292, 9.591, 22.09], [9.012, 3.177, 18.893], [2.087, 0.844, 19.02], [10.423, 9.591, 23.565], [1.296, 2.59, 22.092], [2.734, 2.591, 23.621], [6.602, 2.646, 20.007], [9.074, 9.665, 19.983], [6.452, 6.168, 20.023], [3.9, 7.124, 19.297], [5.17, 9.587, 23.563], [9.132, 4.335, 23.193], [5.176, 2.587, 23.569], [5.178, 6.091, 23.568], [7.98, 9.587, 23.628], [2.41, 4.34, 21.806], [9.087, 5.634, 19.743], [7.4, 4.491, 19.586], [10.382, 4.336, 21.607], [0.34, 7.248, 16.584], [3.908, 7.42, 12.63], [0.628, 1.932, 13.828], [5.635, 0.672, 12.997], [3.712, 5.432, 13.983], [2.351, 0.109, 17.097], [8.917, 8.667, 14.35], [7.371, 2.137, 13.138], [1.917, 5.175, 13.899], [7.549, 7.65, 18.32], [9.009, 3.543, 15.803], [6.05, 5.487, 15.17], [8.264, 7.431, 12.723], [5.412, 0.394, 10.785], [0.08, 4.337, 15.818], [9.774, 2.018, 12.511], [10.331, 1.097, 15.171], [0.631, 0.094, 16.405], [5.385, 7.698, 16.957]]}, "structure_after_r2SCAN": {"cell_angstrom": [10.5, 10.5, 29.0], "elements": "Si Si O O O O Si Si O Si Si Si O O Si O O O O O Si Si Si O Si Si O O Si Si O Si O O O O O Si Si O O O O O O O O O O O Si O Si O O O Si O O O Si O O O O O O O O Si Si O O O O O Hf Hf Hf O O O Hf O O O O O Hf O Hf O Hf O O O O Hf O O Hf O Hf Hf Hf O O Hf Hf O Hf O O O O O Hf O O O O O Hf Hf Hf O Hf O Hf O O O O O O Hf O O O O O Hf O Hf Ca Ga O O O Ca Ca Ga O O O O Ca Ga O O Ga O", "tags": "111011101000100000101010100111110001000011100110010010100101111001100101112111111212122221212121122212221112112222121112212121122211112222221121111111111111111111", "positions_angstrom": [[2.358, 1.092, 11.5], [7.987, 1.171, 9.348], [1.863, 5.803, 9.747], [2.651, 1.291, 7.368], [2.125, 1.372, 13.038], [6.005, 8.89, 12.363], [5.879, 9.873, 13.793], [8.625, 1.405, 6.259], [10.055, 5.282, 10.931], [2.862, 2.906, 7.299], [1.826, 6.92, 8.652], [10.411, 3.842, 6.209], [0.347, 9.237, 15.763], [6.499, 3.457, 7.532], [7.624, 4.631, 7.576], [4.256, 3.054, 6.377], [7.015, 5.874, 6.752], [8.949, 10.359, 5.836], [6.017, 6.4, 11.871], [7.37, 8.236, 5.71], [10.051, 1.799, 10.951], [3.783, 0.12, 7.406], [3.436, 3.541, 10.365], [3.461, 9.398, 6.375], [7.064, 7.713, 11.869], [7.291, 8.768, 8.917], [8.755, 1.414, 7.902], [1.607, 6.234, 12.368], [1.181, 5.331, 11.11], [8.754, 4.432, 10.387], [1.188, 3.805, 14.487], [6.038, 4.79, 11.756], [2.096, 7.242, 5.505], [6.136, 8.044, 8.027], [7.091, 1.838, 5.773], [3.611, 1.966, 10.832], [9.135, 4.276, 7.122], [0.604, 6.722, 5.993], [6.324, 7.329, 6.563], [3.176, 3.6, 8.757], [2.802, 10.05, 11.252], [1.068, 1.417, 10.584], [6.933, 2.091, 10.103], [7.843, 4.937, 9.14], [9.776, 2.42, 5.627], [7.431, 8.018, 10.311], [1.629, 8.4, 9.351], [1.421, 3.504, 6.792], [3.222, 7.095, 7.828], [9.523, 3.045, 10.036], [3.409, 7.758, 6.35], [8.639, 8.682, 7.958], [5.345, 2.273, 16.028], [4.869, 7.239, 5.841], [7.164, 9.686, 14.704], [10.0, 7.893, 5.728], [8.78, 8.806, 6.309], [3.948, 7.89, 10.565], [7.026, 10.352, 9.164], [6.874, 2.453, 15.435], [5.065, 4.808, 14.562], [4.81, 4.323, 10.776], [2.095, 3.947, 11.25], [5.224, 0.85, 7.181], [3.758, 9.966, 8.867], [5.764, 4.111, 13.215], [7.608, 4.317, 11.561], [0.204, 5.249, 5.372], [0.657, 6.54, 7.61], [3.022, 9.0, 9.981], [5.748, 2.313, 6.66], [9.11, 0.6, 10.421], [4.83, 10.174, 18.302], [1.141, 2.916, 19.928], [8.137, 3.02, 23.709], [7.206, 5.064, 17.689], [5.738, 8.431, 19.17], [0.311, 4.805, 19.48], [2.215, 8.11, 19.304], [0.948, 6.252, 15.15], [2.442, 8.197, 17.239], [2.887, 6.525, 23.703], [9.054, 8.16, 19.786], [10.578, 3.023, 23.652], [6.517, 10.061, 20.12], [8.139, 6.519, 23.704], [2.88, 10.024, 23.707], [10.532, 8.276, 21.695], [9.283, 8.272, 23.282], [4.509, 3.56, 15.433], [6.696, 10.02, 22.182], [0.194, 1.164, 18.14], [9.284, 1.269, 23.284], [4.7, 0.853, 15.796], [7.809, 4.766, 21.892], [4.515, 9.17, 14.446], [8.975, 7.212, 16.059], [4.03, 1.271, 23.282], [5.282, 1.27, 21.697], [7.812, 1.268, 21.896], [7.82, 3.077, 17.177], [5.283, 8.269, 21.695], [4.03, 8.273, 23.279], [4.033, 4.772, 23.284], [9.421, 1.428, 19.612], [1.907, 10.013, 20.003], [0.605, 5.312, 17.556], [1.447, 6.525, 22.176], [4.071, 9.563, 16.542], [1.488, 6.383, 20.063], [6.697, 6.519, 22.181], [7.81, 8.271, 21.894], [5.282, 4.77, 21.699], [10.534, 1.271, 21.696], [0.124, 8.096, 18.574], [10.579, 6.524, 23.649], [7.118, 6.859, 16.651], [3.891, 2.029, 19.385], [5.738, 2.575, 17.581], [2.56, 8.275, 21.888], [2.562, 1.274, 21.891], [7.871, 1.388, 18.352], [6.696, 3.017, 22.182], [5.73, 1.35, 19.342], [1.444, 10.024, 22.177], [9.117, 3.598, 18.997], [2.191, 1.252, 19.068], [10.574, 10.024, 23.652], [1.447, 3.023, 22.179], [2.885, 3.024, 23.708], [6.72, 3.071, 20.087], [9.251, 10.07, 20.061], [6.616, 6.622, 20.104], [4.019, 7.561, 19.405], [5.321, 10.02, 23.65], [9.284, 4.768, 23.28], [5.327, 3.02, 23.656], [5.329, 6.524, 23.655], [8.132, 10.02, 23.715], [2.561, 4.773, 21.892], [9.22, 6.052, 19.857], [7.525, 4.915, 19.678], [10.533, 4.769, 21.694], [0.488, 7.529, 16.679], [3.98, 7.641, 12.712], [0.692, 2.137, 13.85], [5.84, 0.807, 13.017], [3.786, 5.664, 14.002], [2.434, 0.432, 17.17], [9.09, 8.813, 14.347], [7.504, 2.31, 13.338], [1.991, 5.37, 13.938], [7.676, 8.047, 18.344], [9.114, 3.812, 15.9], [6.126, 5.804, 15.221], [8.331, 7.542, 12.753], [5.465, 0.501, 10.832], [0.166, 4.64, 15.886], [9.826, 2.152, 12.518], [10.381, 1.305, 15.182], [0.697, 0.387, 16.486], [5.476, 8.036, 17.036]]}, "run_times": ["melt and quench of 2 cells with the learned potential PET-MAD, 64 runs (162 atoms): 1,924 to 5,153 s each on 4 vCPUs (AMD EPYC, Intel Xeon).", "r²SCAN relaxation, 127 runs (162 atoms): 104 to 951 s each on 16 vCPUs (AMD EPYC, Intel Xeon).", "HSE06 single point, 4 runs (162 atoms): 453 to 1,264 s each on 16 vCPUs (AMD EPYC, Intel Xeon)."]}